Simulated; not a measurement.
{"formula": "MgFe2PdO6", "space_group": "R3", "property": "relaxed structure and formation energy", "method": {"name": "r²SCAN+U (U = 2.5 eV on Fe)", "program": "dft", "known_error": "On oxides and halides with a U in our tests, it missed measured formation enthalpies by 0.03 eV per atom and volumes by 1% on average. Its competing phases and elements may have used any of our builds. Put on one zero, their energies agreed within 0.13 meV per atom in nine of ten, but about one magnetic run in fifty ended in another state."}, "notes": ["A learned potential took the relaxation's first steps, and DFT finished it. No distortion of lower symmetry was looked for, except any that an order of spins or orbitals brings, so the crystal may be unstable against one.", "The hull is built from a list of measured and predicted phases of these elements, in the same method. Most of those were relaxed by a learned potential and then loosely by DFT, which in a few left the potential's cell as it was.", "The energies of the metals with a U, and of O₂, F₂ and Cl₂, each have a shift that is fitted to measured formation enthalpies.", "A label such as Fe1 counts that element's sites, in the structure's order.", "Our list of phases has no other structure of this formula, so none was compared.", "Its gap is called direct or indirect in the zone of the magnetic cell, which is twice as large as the crystal's primitive cell and folds its bands.", "In our tests on oxides, the gap in r²SCAN with a U missed measured ones by 0.5 eV on average, and was about as often too wide as too narrow.", "r²SCAN+U can choose the wrong magnetic order, or give one to a crystal that really has none."], "values": {"formation_energy_eV_per_atom": -1.616, "energy_above_hull_meV_per_atom": 34, "band_gap_eV": 1.63, "gap_is_direct": true, "least_direct_gap_eV": 1.63, "density_g_per_cm3": 5.45, "volume_Å3_per_atom": 10.31, "magnetic_order": "antiferromagnetic", "kind_of_order_is_decided_in_this_method": true, "net_moment_μB_per_formula_unit": 0.0, "dimensions_of_bonding": 3, "is_polar": true, "nearest_neighbours_Å": {"Fe–O": 1.95, "Pd–O": 2.01, "Mg–O": 2.02}, "neighbours": {"Mg": "6 O (3 at 2.02 and 3 at 2.13 Å) [MgO₆ octahedron, angles 79 to 102°]", "Fe1": "6 O (3 at 1.95 and 3 at 2.10 Å) [FeO₆ octahedron, angles 80 to 102°]", "Fe2": "6 O (3 at 1.95 and 3 at 2.15 Å) [FeO₆ octahedron, uneven bonds, angles 76 to 106°]", "Pd": "6 O (3 at 2.01 and 3 at 2.02 Å) [PdO₆ octahedron, angles 83 to 96°]", "O1": "2 Fe at 1.95 and 2.10 Å, 1 Pd at 2.02 Å and 1 Mg at 2.13 Å", "O2": "2 Fe at 1.95 and 2.15 Å, 1 Pd at 2.01 Å and 1 Mg at 2.02 Å"}, "shortest_distances_of_other_pairs_Å": {"Fe–Pd": 2.81, "Mg–Fe": 2.85, "Mg–Pd": 2.97, "Fe–Fe": 3.01}, "lowest_mixture_of_other_formulas": [{"formula": "Fe2O3", "space_group": "R-3c", "share_of_atoms": 0.5, "formation_energy_eV_per_atom": -1.703, "structure_is_from": "the Materials Project"}, {"formula": "Mg2PdO4", "space_group": "Cmmm", "share_of_atoms": 0.28, "formation_energy_eV_per_atom": -2.037, "structure_is_by_analogy": true}, {"formula": "MgPd3O6", "space_group": "Cmmm", "share_of_atoms": 0.2, "formation_energy_eV_per_atom": -1.142, "structure_is_by_analogy": true}, {"formula": "O2", "share_of_atoms": 0.02}], "energy_above_that_mixture_meV_per_atom": 34}, "structure": {"cell": {"a": 5.089, "c": 13.796}, "sites": [["Mg", "3a", 0, 0, 0], ["Fe", "3a", 0, 0, 0.2067], ["Fe", "3a", 0, 0, 0.493], ["Pd", "3a", 0, 0, 0.6968], ["O", "9b", 0.03, 0.3561, 0.7712], ["O", "9b", 0.0375, 0.6759, 0.2694]], "relaxed_in": "r²SCAN+U (U = 2.5 eV on Fe)", "before_relaxation": {"source": "a calculated one, made by putting other elements into a structure from the Materials Project or the Crystallography Open Database and relaxing it with the learned potential PET-OMat", "space_group": "R3", "cell": {"a": 5.132, "c": 13.983}, "sites": [["Mg", "3a", 0, 0, 0], ["Fe", "3a", 0, 0, 0.2057], ["Fe", "3a", 0, 0, 0.4967], ["Pd", "3a", 0, 0, 0.6975], ["O", "9b", 0.0291, 0.3565, 0.7716], ["O", "9b", 0.0378, 0.6753, 0.2688]]}}, "notes_on_the_results": {"notes": ["Through its 6 O, Mg shares a face with 1 Fe, edges with 3 Pd, and corners with 9 Fe. Through its 6 O, Fe1 shares a face with 1 Mg, edges with 3 Fe, and corners with 3 Mg and 6 Pd. Through its 6 O, Fe2 shares a face with 1 Pd, edges with 3 Fe, and corners with 6 Mg and 3 Pd. Through its 6 O, Pd shares a face with 1 Fe, edges with 3 Mg, and corners with 9 Fe.", "The formation energy is relative to hcp Mg, Fe's fitted energy, fcc Pd (ferromagnetic in r²SCAN, unlike the real metal; the moments lower that metal by about 10 meV per Pd atom) and O₂'s fitted energy.", "Occupations of the d shells' natural orbitals, out of 1 for each spin, with U = 2.5 eV on Fe: Fe1, majority 1.00 × 3, 0.98 × 2 and minority 0.27 × 2, 0.09 × 3; Fe2, majority 1.00 × 3, 0.99 × 2 and minority 0.26 × 2, 0.11, 0.09 × 2."]}, "run_times": {"relaxation_and_ground_state": ["r²SCAN+U single point, 9 runs: from 8 s (10 atoms, 98 k-points, light settings) to 16 s (20 atoms, 49 k-points, spin-polarised, light settings) on 4 vCPUs (AMD EPYC), summing to 1.8 min.", "r²SCAN+U single point, 7 runs (spin-polarised): from 9 s (10 atoms, 8×8×8 k-mesh) to 17 s (20 atoms, 256 k-points) on 16 vCPUs (AMD EPYC), summing to 81 s.", "r²SCAN+U relaxation, 3 runs (spin-polarised): from 8 s (20 atoms, 49 k-points, 5 steps) to 11 s (10 atoms, 98 k-points, 6 steps) on 16 vCPUs (AMD EPYC), summing to 28 s.", "r²SCAN+U single point with band energies, 2 runs (20 atoms, 256 k-points, spin-polarised): 24 s (bands at 46 k-points) and 26 s (bands at 53 k-points) on 16 vCPUs (AMD EPYC).", "Together these used 50 vCPU-minutes."]}}